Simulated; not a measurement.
{"step": "Ru(CH3)Cp(CO)2* → Ru(cyclo[CCHCHCHCH])(CH3)(CO)2* + H*", "covered_by": "H*, 16 in the cell, or 10.1 a nm²", "abbreviations": {"Cp": "cyclopentadienyl, C5H5"}, "face": "Ru(0001)", "about": "Part of a network of reactions for the thermal atomic layer deposition of Ru on itself. The slab was cut from the crystal at rev-vdW-DF2's lattice (a = 2.711, c = 4.276 Å), and is 6.4 Å thick, with its lowest 50% of atoms held. In rev-vdW-DF2's tests of this slab with Cl, CO and an adatom, a finer k-mesh than the energies' moved an energy of adsorption by up to 0.01 eV (0.5%), a wider cell (where the site was the same) by 0.01 eV (0.6%), and more held layers by 0.07 eV (3.3%), where the percentages are of those energies' mean size.", "method": "Plane-wave PAW DFT in our DFT code. rev-vdW-DF2 made the structures and vibrations, from starts that learned potentials proposed, and r²SCAN+rVV10, optB88-vdW and RPBE are single points on those structures. optB88-vdW is close kin to rev-vdW-DF2, so their agreement shows little. RPBE has no dispersion, so it binds large fragments too weakly, to the slab and to each other. A star marks what is adsorbed. Energies are electronic, with no zero-point energy unless they say so. PET-MAD ran with D3 dispersion. The slab is Ru100, with its lowest 50 atoms held, in a cell of 1.59 nm² by 25 Å, with a dipole correction. Its k-mesh is 2×2 shifted for structures and 3×3 shifted for energies, which are extrapolated from a Gaussian smearing of 0.2 eV. Each energy had a search for lower electronic states. rev-vdW-DF2's also tested for a magnet, and the other methods have spin only where it found one. In a bond or a structure the slab's atoms are marked (s) and the layer's (l), and z is from the slab's highest atom under the layer alone. Atoms count as bonded within 1.22 times the sum of their covalent radii plus 0.1 Å, and hollows of different stacking aren't told apart. Wavenumbers are with the slab held still, so by the reduced mass the stretch of a bond to one of its atoms is too low, by up to about half where that atom is much the lighter. The layer is held still too, so the stretch of a heavy atom's bond to one of its light atoms can be several times too low. The layer's copies are spectators, and whatever the equation names is added to them. Every structure has that same count, which stay whole on the slab but are arranged anew, and its energy is taken against the layer alone, as its own search arranged it, which needn't be the lowest way. What is added can squeeze the spectators into the rest of a small cell, which can cost more than on a wide face at this coverage. Only a metal atom that is added, bare or in a complex, may bond to spectators, and not if one of its ligands is their like. Any other bond to one counts as another species, and so as another step. Whether such a layer would form, or last at a process's temperature, isn't tested here. Each reactant and product is at its lowest found, in a cell of its own with the whole layer. But Ru(CH3)Cp(CO)2* was sought by landing the free molecule, so a lower form may lie behind a barrier. A path may pass through such a form, and the values still count from the given one.", "the_layer_alone_in_rev-vdW-DF2": {"copies_by_their_bonds": {"H to 3 Ru": 16}}, "search": "The learned potential PET-MAD began 18 scans and 40 guesses with the bonds half made, tried tops in 64 further arrangements of the spectators, and refined the lowest. DFT tried 3 of its lowest paths, and a lower one may exist. Moves between sites, of the spectators too, are taken to be faster than the step.", "known_errors": ["Against 15 barriers of small molecules on Ru, Rh, Ir and NiAl, derived from measurements (three are those of functionals that match molecular beams, one of them RPBE), the mean absolute error was 0.41 eV (46% of the mean size) in rev-vdW-DF2, 0.50 (55%) in r²SCAN+rVV10, 0.35 (39%) in optB88-vdW and 0.16 (18%) in RPBE. On average rev-vdW-DF2 put the 7 from the gas 0.56 eV (77%) too low, the 5 splittings on the surface 0.29 eV (31%) too low and the 3 recombinations 0.28 eV (22%) too high. In rev-vdW-DF2, 29 differences between them of over 0.2 eV (0.87 on average) were 58% off, and 86% had the right sign. So rev-vdW-DF2 missed our pass mark (0.2 eV and 25%, with differences under 50% off and 85% right in sign). RPBE met it. Trends between faces are barely tested. No measured case had a halogen, a precursor or a large ligand, or was on Mo or a silicide.", "In all 26 whole reactions that were checked against tabulated enthalpies (of metal halides, carbonyls and RuO₄), all four methods put the way from the gaseous precursor to the film too far uphill, by a mean 1.6 to 1.9 eV a molecule (47% to 57% of the mean size). Their spread doesn't show this error, and how it's shared among the steps is unknown.", "That check is of clean faces. Among spectators only two values were checked, water's binding among O on Ru and CO's barrier to burning among O on Rh (with 0.44 of a layer, against the measured 0.5), and the mean absolute error was 0.18 eV (20% of the mean size) in rev-vdW-DF2, 0.33 (37%) in r²SCAN+rVV10, 0.18 (21%) in optB88-vdW and 0.27 (30%) in RPBE. These are too few for a pass.", "A lower arrangement may exist. A fragment that is no step's reactant has seldom had such a start.", "Of 161 random states and tops on covered faces, a search twice as long from another seed found one lower by over 0.1 eV for 29 (18%), by 1.12 eV at most, and only a higher one for 25. It found one for 1 of the 2 that had none.", "In 14 random cases with no spin in the narrower cells, VASP's r²SCAN+rVV10 gave the saddles' heights over their two ends within 0.008 eV of this program's on average (1.0% of their mean size), and 0.04 eV at worst."], "outcome": "The top is a saddle that was converged on DFT's forces, with a negative curvature along its mode. DFT relaxations from its two sides gave the structures before and after it. Those could stop at 0.05 eV/Å, so either may be a shelf and no true minimum.", "top_above_the_reactants_eV": {"covered": {"rev-vdW-DF2": 0.44, "r²SCAN+rVV10": 0.44, "optB88-vdW": 0.58, "RPBE": 0.7, "range": "0.26 eV, 48% of their mean size (0.14 eV without RPBE)"}, "clean": {"rev-vdW-DF2": 0.19, "r²SCAN+rVV10": 0.18, "optB88-vdW": 0.3, "RPBE": 0.37}}, "top_above_the_free_molecule_eV": {"covered": {"rev-vdW-DF2": -2.06, "r²SCAN+rVV10": -2.53, "optB88-vdW": -1.77, "RPBE": 0.65, "range": "3.18 eV, 181% of their mean size (0.76 eV without RPBE)", "signs": "differ, but only by RPBE's"}, "clean": {"rev-vdW-DF2": -2.64, "r²SCAN+rVV10": -3.15, "optB88-vdW": -2.34, "RPBE": -0.04}}, "rise_of_the_top_from_the_clean_face_eV": {"rev-vdW-DF2": 0.58, "r²SCAN+rVV10": 0.62, "optB88-vdW": 0.57, "RPBE": 0.69, "range": "0.12 eV, 20% of their mean size (0.05 eV without RPBE)", "signs": "agree"}, "entrance": "PET-MAD pressed the molecule through the layer onto the slab and lifted it off in several ways, and DFT relaxed only the highest point of the lowest one or two, with the height of its centre held and springs that keep its bonds from stretching far, which can raise it. A point whose layer then moved by over 0.8 Å is passed over, so the easiest way in may be lower. It lay 2.0 Å from the slab, and at -0.58 eV against the free molecule in rev-vdW-DF2. So no clear barrier over the gas was seen, but the potential may hide one further in. The layer moved by up to 0.3 Å in that relaxation, so a point further in may lie higher.", "rates": {"about": "By transition-state theory, at kT/h over the highest in free energy of the top and the two sides, with no tunnelling, diffusion or count of equivalent paths. Where two fragments meet, a constant is per site, and is to be multiplied by both coverages. The adsorbate's atoms vibrate harmonically on a rigid slab, with imaginary modes and those under 50 cm⁻¹ raised to that, which understates the entropy of what is loosely bound. They leave out the layer's own vibrations and the entropy of its arrangements. The products apart have no energy here, so no rise to them is counted.", "°C": [200, 300, 400], "forward": {"rev-vdW-DF2_zero_point_change_to_the_top_eV": -0.19, "rev-vdW-DF2_prefactor_over_the_top_at_300_°C_per_s": "3.1e+12", "log10_rate_constant_per_s": {"rev-vdW-DF2": [9.7, 10.3, 10.7], "r²SCAN+rVV10": [9.7, 10.3, 10.7], "optB88-vdW": [8.3, 9.1, 9.7], "RPBE": [7.0, 8.1, 8.8], "range": [2.7, 2.2, 1.9], "range_without_RPBE": [1.4, 1.2, 1.0]}}, "from_the_gas": {"about": "Of an ideal gas that is trapped at every collision, and then either leaves or takes this step, on 15 sites a nm². It assumes a free way to where the path begins, which may be a ready hole in the layer, so the real chance may be orders of magnitude lower.", "collisions_per_site_and_s_at_10_Pa": [5200.0, 4800.0, 4400.0], "log10_chance_per_collision_if_the_way_in_is_free": {"rev-vdW-DF2": [0.0, 0.0, 0.0], "r²SCAN+rVV10": [0.0, 0.0, 0.0], "optB88-vdW": [0.0, 0.0, 0.0], "RPBE": [-12.4, -11.4, -10.6], "range": [12.4, 11.4, 10.6], "range_without_RPBE": [0.0, 0.0, 0.0]}}}, "in_rev-vdW-DF2": {"apart": {"Ru(CH3)Cp(CO)2*": "Ru to 3 Ru; C to 3 Ru (×2); O to 1 Ru (×2)", "H*": "H to 3 Ru"}, "along_the_path": {"before": {"eV_against_the_top_on_the_structures_mesh": -0.3, "parting_C6–H7_Å": 1.1, "bonded": "Ru to 3 Ru; C to 3 Ru (×2); O to 1 Ru (×2)"}, "top": {"eV_against_the_top_on_the_structures_mesh": 0.0, "parting_C6–H7_Å": 1.49, "bonded": "Ru to 3 Ru; C to 1 Ru; H to 1 Ru; C to 3 Ru (×2); O to 1 Ru (×2)"}, "after": {"eV_against_the_top_on_the_structures_mesh": -0.51, "parting_C6–H7_Å": 2.43, "bonded": "Ru to 3 Ru; C to 1 Ru; H to 3 Ru; C to 3 Ru (×2); O to 1 Ru (×2)"}}, "at_the_top": {"bonds_to_the_slab_Å": {"Ru1–Ru(s)": [2.73, 2.78, 2.85], "C6–Ru(s)": [2.11], "H7–Ru(s)": [1.7], "C16–Ru(s)": [2.21, 2.23, 2.23], "O17–Ru(s)": [2.18], "C18–Ru(s)": [2.19, 2.26, 2.27], "O19–Ru(s)": [2.16]}, "own_bonds_Å": {"Ru1–C2": 2.17, "Ru1–C6": 2.34, "Ru1–C8": 2.31, "C6–C8": 1.45, "Ru1–C10": 2.24, "C8–C10": 1.42, "Ru1–C12": 2.25, "C10–C12": 1.44, "Ru1–C14": 2.32, "C6–C14": 1.45, "C12–C14": 1.42, "Ru1–C16": 1.98, "C16–O17": 1.24, "Ru1–C18": 1.98, "C18–O19": 1.25}, "bader_charge_e": -0.98, "bader_charges_e": {"Ru1": 0.72, "C2": -0.15, "C6": -0.23, "C8": -0.09, "C10": -0.1, "C12": -0.1, "C14": -0.09, "C16": 0.42, "O17": -1.05, "C18": 0.41, "O19": -1.05}, "work_function_eV": {"the_layer_alone": 5.28, "with_it": 4.59}, "wavenumbers_cm-1": "857i 76 81 92 125 133 155 164 178 207 212 253 276 290 306 331 334 356 375 405 421 428 472 479 565 566 593 796 800 807 816 816 823 867 888 983 1029 1045 1099 1160 1185 1268 1331 1374 1387 1403 1423 1435 1453 1683 2963 3064 3068 3114 3117 3146 3156", "to_the_nearest_spectators_Å": ["O17–H(l) 2.41", "H9–H(l) 2.41", "H15–H(l) 2.45"], "structure_Å": "Ru1 0.00 0.00 2.31; C2 -1.43 0.83 3.71; H3 -1.83 0.01 4.32; H4 -2.26 1.32 3.18; H5 -0.91 1.57 4.33; C6 1.99 -1.20 2.11; H7 3.17 -1.90 1.51; C8 2.24 0.00 2.89; H9 2.92 0.80 2.60; C10 1.42 -0.01 4.04; H11 1.39 0.75 4.81; C12 0.68 -1.25 4.05; H13 -0.01 -1.59 4.81; C14 1.06 -1.98 2.89; H15 0.67 -2.96 2.61; C16 -1.67 -0.79 1.59; O17 -2.63 -1.39 2.11; C18 -0.17 1.83 1.59; O19 -0.16 2.98 2.08; Ru(s) -0.27 -1.50 -0.01; Ru(s) -1.63 0.88 0.14; Ru(s) 1.10 0.89 -0.03; Ru(s) 2.41 -1.47 0.05; Ru(s) -3.02 -1.49 -0.04; Ru(s) -0.28 3.27 -0.05; H(l) -4.56 -2.37 1.05; H(l) 3.74 2.42 1.02; H(l) -0.29 -4.56 1.03"}}, "doubts": ["Some of these results are doubtful; see the notes after them."], "notes_on_the_results": {"doubts": ["On PET-MAD 16 of 112 starts of Ru(CH3)Cp(CO)2* on the clean face broke up, so it may split as it lands. Its state is only the lowest that stayed whole."]}, "run_times": ["a search for a fragment's layers with the learned potential PET-MAD (138 atoms): 2,236 s on 16 vCPUs (AMD EPYC).", "anneals by molecular dynamics, and relaxations with a learned potential, and not DFT (116 atoms): 110 s on one shared H100.", "relaxations with a learned potential, and not DFT (116 atoms): 1 s on one shared H100.", "rev-vdW-DF2 relaxation of a slab in our DFT code, 5 runs (116 atoms): 65 to 127 s each on 16 vCPUs (AMD EPYC).", "rev-vdW-DF2 single point on a slab in our DFT code, with a search for lower electronic states, 4 runs (116 to 135 atoms): 39 to 1,536 s each on 16 vCPUs (AMD EPYC).", "a search for a fragment's poses with the learned potential PET-MAD (119 atoms): 1,992 s on 16 vCPUs (Intel Xeon).", "a search for a step's saddles with the learned potential PET-MAD, 2 runs (119 to 135 atoms): 722 to 924 s each on 16 vCPUs (AMD EPYC, Intel Xeon).", "a search for a fragment's poses among spectators with the learned potential PET-MAD (135 atoms): 1,352 s on 16 vCPUs (Intel Xeon).", "rev-vdW-DF2 search for a saddle and its ends in our DFT code, with the learned potential PET-MAD choosing the steps (135 atoms): 1,626 s on 16 vCPUs (AMD EPYC).", "r²SCAN+rVV10 single point on a slab in our DFT code, with a search for lower electronic states, 2 runs (116 to 135 atoms): 365 to 559 s each on 16 vCPUs (AMD EPYC).", "optB88-vdW single point on a slab in our DFT code, with a search for lower electronic states, 2 runs (116 to 135 atoms): 90 to 140 s each on 16 vCPUs (AMD EPYC).", "RPBE single point on a slab in our DFT code, with a search for lower electronic states, 2 runs (116 to 135 atoms): 61 to 88 s each on 16 vCPUs (AMD EPYC).", "rev-vdW-DF2 force constants of an adsorbate by finite differences in our DFT code, 4 runs (135 atoms): 905 to 2,244 s each on 16 vCPUs (AMD EPYC, Intel Xeon)."]}